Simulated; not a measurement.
{"formula": "CaAl2Cl8", "space_group": "I4_1/acd", "property": "spin–orbit splittings at the band edges", "method": {"name": "r²SCAN with spin–orbit coupling", "program": "dft", "known_error": "In our tests on 11 semiconductors with no atom heavier than tellurium, r²SCAN's split-off energies were typically 5% under the measured ones (in Carrier and Wei, arXiv:cond-mat/0403409), while its gaps are usually too narrow, and its spin splittings have had only one test against measurement (Sakano et al., arXiv:1205.3005)."}, "notes": ["The bands, and so the gap, were made self-consistent with spin–orbit coupling, with no atom moved.", "The crystal has an inversion, which with time reversal keeps every level twofold, so no band's spins are split.", "Coordinates of k are in the reciprocal axes of the conventional cell.", "The remaining notes are on the crystal's structure and ground state.", "A real form can lie above another if it is made at high pressure or temperature. DFT can also misrank two forms, as r²SCAN puts rutile above anatase, and hcp Co above bcc.", "The gap of a halide in r²SCAN+rVV10 is typically 25 to 35% too narrow, by our tests."], "caution": "The crystal's structure or ground state is in some doubt; see the notes after the results.", "structure": {"origin_choice": 2, "cell": {"a": 11.279, "c": 19.433}, "sites": [["Ca", "8a", 0, 0.25, 0.375], ["Al", "16e", 0.0248, 0, 0.25], ["Cl", "32g", 0.0866, 0.0288, 0.8386], ["Cl", "32g", 0.0913, 0.1228, 0.0066]], "relaxed_in": "r²SCAN+rVV10", "starting_structure": "a calculated one from the Materials Project"}, "values": {"r²SCAN_gap_without_the_coupling_eV": 6.26, "r²SCAN_gap_with_the_coupling_eV": 6.25, "valence_top_at": "zone-boundary point k = (0, 0, 1)", "conduction_bottom_at": "Γ", "valence_spin_splitting_meV": 0, "valence_spin_splitting_coefficient_α_eV_Å": 0, "conduction_spin_splitting_meV": 0, "conduction_spin_splitting_coefficient_α_eV_Å": 0}, "ground_state": {"method": "r²SCAN+rVV10", "program": "dft", "energy_above_hull_meV_per_atom": 9, "magnetic_order": "none"}, "notes_on_the_results": {"notes": ["Without the coupling, neither edge is a threefold level that lies clear of the other bands, so no split-off energy is given.", "The remaining notes are on the crystal's structure and ground state.", "Another structure of this formula, one built by analogy with a form of SrAl₂Cl₈, in space group P2/c, lies 7 meV per atom below the crystal."]}, "run_times": {"this_property": ["r²SCAN single point (44 atoms, 2×2×2 k-mesh): 15 s on 4 vCPUs (AMD EPYC).", "r²SCAN single point (44 atoms, 32 k-points): 11 s on 16 vCPUs (AMD EPYC).", "r²SCAN single point with band energies, 2 runs (44 atoms, 2×2×2 k-mesh): 18 s (bands at 12 k-points) and 30 s (bands at 31 k-points) on 16 vCPUs (AMD EPYC).", "r²SCAN+SOC single point with band energies (44 atoms, 2×2×2 k-mesh, with a search for the band edges over many further k-points): 29 s on 16 vCPUs (AMD EPYC).", "Together these used 24 vCPU-minutes."]}}